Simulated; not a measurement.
{"formula": "La2Au3As3", "space_group": "P6_3/mcm", "property": "electric field gradients and quadrupole couplings", "method": {"name": "r²SCAN+rVV10", "program": "dft", "known_error": "These runs use's own PAW data, which differ from the ground state's."}, "notes": ["The gradients are for atoms at rest. Vzz is the tensor's principal value of largest size. A coupling is the size of eQVzz/h, for the isotope's tabulated quadrupole moment Q (Stone, IAEA, INDC(NDS)-0833, 2021).", "Spin–orbit coupling is left out, which can move the gradients at and beside Au. In our tests it moved some heavy elements' by next to nothing, and Bi's in Bi₂Se₃ by over half."], "caution": "Some of these results are doubtful; see the notes after them.", "values": {"sites": {"La": {"Vzz_1e21_V_per_m2": 0.5, "asymmetry": 0.0, "isotope": "139La", "quadrupole_coupling_size_MHz": 2.48, "highest_NQR_line_MHz": 0.532}, "Au": {"Vzz_1e21_V_per_m2": 44.9, "asymmetry": 0.25, "Vzz_axis": "along c", "isotope": "197Au", "quadrupole_coupling_size_MHz": 593, "highest_NQR_line_MHz": 300}, "As": {"Vzz_1e21_V_per_m2": -16.7, "asymmetry": 0.67, "isotope": "75As", "quadrupole_coupling_size_MHz": 126, "highest_NQR_line_MHz": 67.4}}}, "structure": {"cell": {"a": 7.631, "c": 8.087}, "sites": [["La", "4d", "1/3", "2/3", 0], ["Au", "6g", 0.3286, 0, 0.25], ["As", "6g", 0.6669, 0, 0.25]], "relaxed_in": "r²SCAN+rVV10", "starting_structure": "a calculated one from the Alexandria database"}, "ground_state": {"method": "r²SCAN+rVV10", "program": "dft", "energy_above_hull_meV_per_atom": 108, "magnetic_order": "none"}, "notes_on_the_results": {"notes": ["By Löwdin's projections in the DFT code, Au's d orbitals hold 9.60 electrons, and dxy + dx²−y² − (dxz + dyz)/2 − dz² is −0.06, with z along the axis of Vzz. These counts move charge from anions to cations, so they compare only between sites with like neighbours, and to about 0.03 electron. A positive imbalance makes Vzz more positive, but uneven p orbitals, which aren't counted, often outweigh it.", "The gradient at Au is less sure than the known error says. Those of linear gold(I) were 11 to 38% too small, and those of square-planar gold(III) up to 1.9 mm/s off, most of all where the measured one is near zero.", "At La and As, a coarser mesh of k-points may change the gradient by up to a quarter, or by 0.04 × 10²¹ V/m² where it is small."]}, "run_times": {"this_property": ["r²SCAN+rVV10 single point with electric field gradients (16 atoms, 648 k-points): 58 s on 4 vCPUs (Intel Xeon).", "r²SCAN+rVV10 single point with electric field gradients on a coarser k-mesh as a check (16 atoms, 294 k-points): 80 s on 4 vCPUs (Intel Xeon).", "r²SCAN+rVV10 single point (16 atoms, 294 k-points): 38 s on 16 vCPUs (Intel Xeon).", "Together these used 19 vCPU-minutes."]}}